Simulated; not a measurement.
{"formula": "Hf2Si", "space_group": "I4/mcm", "property": "lattice thermal conductivity", "of": {"temperature_K": 600}, "method": {"name": "the phonons' Boltzmann equation with three-phonon, four-phonon and isotope scattering but none by electrons, and wave-like tunnelling between branches, on forces from r²SCAN", "program": "The DFT code, phono3py 4.13 and FourPhonon 1.3, with our own scripts for the force constants", "known_error": "In our test on six metals, against the lattice's part in published calculations that have the electrons' scattering, three came within 15% and three were about 2 to 4 times too high, and four carbides and nitrides that we checked for their high values were 4 to 9 times too high."}, "notes": ["The conductivity is a mean over directions, for the perfect lattice as it is at 0 K, whether or not that survives to this temperature.", "The force constants were fitted to the forces in 108 randomly displaced supercells, without the long-range forces of Born charges, which need a gap.", "In r²SCAN the crystal has no gap, or one of under 0.1 eV. Heat that electrons carry, which is most of a good metal's, is left out, and so is their scattering of phonons. In our test, InAs, InSb and black phosphorus, whose calculated gaps are under 0.1 eV, came within 13% of their measured conductivities. Cu, TiC and θ-TaN came within 15% of the lattice's part in published calculations that have that scattering, but W was 4 times as high. Al was about 2 to 3.5 times as high as published even without it.", "The strongest bonds set the cubic forces' share, which says little of a loosely held atom.", "The carriers' medians are weighted by the heat that each mode carries, and that of the free path needn't be the product of the other two. These medians follow whichever modes still carry the heat, so more scattering can raise them.", "Branches are counted from the lowest at each wavevector.", "The phonons' mesh has 2,106 wavevectors, and a listed mode's share of the heat is that of all its equivalent wavevectors together. The modes nearest Γ also stand for the longer waves that the mesh misses, so their shares, and those of the lowest frequencies, depend on the mesh. The four-phonon rates are sampled at random, so the lifetime and share of a mode that is scattered mostly that way can be far off.", "The grains' walls are taken to scatter every phonon.", "The heat capacity and the diffusivity too are the vibrations' alone.", "The supercells' electrons are smeared by 0.2 eV, which weakens any anomaly that comes from the Fermi surface.", "Wavevectors q are in the reciprocal axes of the conventional cell.", "The values leave out spin–orbit coupling."], "caution": "Some of these results are doubtful; see the notes after them.", "values": {"conductivity_W_per_m_K": 21, "conductivity_by_axis_W_per_m_K": {"a": 20, "b": 20, "c": 22}, "isotopically_pure_conductivity_W_per_m_K": 22, "conductivity_in_100_nm_grains_W_per_m_K": 11, "lattice_thermal_diffusivity_mm2_per_s": 9.4, "isochoric_heat_capacity_MJ_per_m3_K": 2.19, "heat_carriers": {"median_free_path_nm": 94, "median_speed_km_per_s": 2.3, "median_lifetime_ps": 44, "percent_of_heat_capacity_that_carries_half_the_heat": 3.7}, "frequency_below_which_heat_is_carried_cm-1": {"50%": 86, "90%": 118}, "percent_of_heat_by_frequency_cm-1": {"0 to 40": 10, "40 to 60": 12, "60 to 80": 20, "80 to 100": 36, "100 to 120": 13, "120 to 140": 6, "over 140": 4}, "percent_of_heat_by_branch": {"1": 30, "2": 24, "3": 30, "4": 4, "5": 3, "6": 1, "7 to 18": 8}, "modes_that_carry_the_most_heat": [{"branch": 3, "at": "q = (1/9, 0, 0)", "equivalent_wavevectors": 4, "frequency_cm-1": 27, "speed_km_per_s": 4.6, "lifetime_ps": 110, "percent_of_heat": 1.7}, {"branch": 3, "at": "q = (2/9, 1/9, 2/13)", "equivalent_wavevectors": 16, "frequency_cm-1": 77, "speed_km_per_s": 4.0, "lifetime_ps": 43, "percent_of_heat": 1.1}, {"branch": 3, "at": "q = (1/3, 1/9, 1/13)", "equivalent_wavevectors": 16, "frequency_cm-1": 83, "speed_km_per_s": 3.6, "lifetime_ps": 51, "percent_of_heat": 1.1}, {"branch": 3, "at": "q = (1/9, 0, 1/13)", "equivalent_wavevectors": 8, "frequency_cm-1": 38, "speed_km_per_s": 5.0, "lifetime_ps": 33, "percent_of_heat": 0.9}, {"branch": 3, "at": "q = (1/9, 1/9, 0)", "equivalent_wavevectors": 4, "frequency_cm-1": 38, "speed_km_per_s": 4.6, "lifetime_ps": 75, "percent_of_heat": 0.9}, {"branch": 3, "at": "q = (2/9, 1/9, 3/13)", "equivalent_wavevectors": 16, "frequency_cm-1": 90, "speed_km_per_s": 3.4, "lifetime_ps": 50, "percent_of_heat": 0.9}, {"branch": 3, "at": "q = (2/9, 1/9, 0)", "equivalent_wavevectors": 8, "frequency_cm-1": 58, "speed_km_per_s": 4.2, "lifetime_ps": 56, "percent_of_heat": 0.9}, {"branch": 3, "at": "q = (1/3, 2/9, 1/13)", "equivalent_wavevectors": 16, "frequency_cm-1": 91, "speed_km_per_s": 3.2, "lifetime_ps": 54, "percent_of_heat": 0.9}], "heat_capacity_weighted_anharmonic_linewidth_percent_of_frequency": 0.5, "cubic_forces_at_classical_thermal_displacements_percent_of_harmonic": 15, "four_phonon_percent_of_heat_carrying_phonons_scattering": 29, "tunnelling_percent_of_conductivity": 0}, "structure": {"cell": {"a": 6.556, "c": 5.171}, "sites": [["Hf", "8h", 0.1568, 0.6568, 0], ["Si", "4a", 0, 0, 0.25]], "relaxed_in": "r²SCAN", "starting_structure": "a calculated one from the Materials Project"}, "ground_state": {"method": "r²SCAN", "program": "dft", "energy_above_hull_meV_per_atom": 0, "magnetic_order": "none"}, "notes_on_the_results": {"notes": ["Its phonons live so long that scattering by electrons, which is left out, may well dominate. So the conductivity may be several times too high, and fall too fast with temperature.", "The conductivity would be 77% higher without four-phonon scattering, and 4% lower in the relaxation-time approximation. The rise without four-phonon scattering is more than those collisions' share suggests, partly since it rests on modes with little other scattering, which are sampled coarsely.", "Our own correction for the longest sound waves, which phono3py's mesh samples poorly, gives 4% of the conductivity.", "A separate calculation of its harmonic spectrum, by frozen waves, found no imaginary mode at its own wavevectors."]}, "run_times": {"this_property": ["Drawing of randomly displaced supercells: 1 s on 4 vCPUs (AMD EPYC).", "r²SCAN single point, 92 runs: from 12 s (18 atoms, 60 k-points) to 2.7 min (30 atoms, 45 k-points) on 16 vCPUs, summing to 56 min.", "r²SCAN single point, 20 runs (18 atoms): from 40 s to 55 s (both of those: 50 k-points) on 4 vCPUs (AMD EPYC), summing to 16 min.", "phono3py and FourPhonon, phonon Boltzmann transport with three-phonon scattering and randomly sampled four-phonon processes, after a fit of force constants to given forces (6 atoms, 2,106 three-phonon q-points): 2.1 min on 16 vCPUs (AMD EPYC).", "Together these used 17 vCPU-hours."]}}